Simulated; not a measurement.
{"formula": "V4ZnAsN2", "space_group": "P-6m2", "property": "electric field gradients and quadrupole couplings", "method": {"name": "r²SCAN", "program": "dft", "known_error": "In our tests on 74 crystals, none a known magnet or with a U, 83 quadrupole couplings lay typically 10% from the measured ones, but small ones can be far off, and in four salts with nearly degenerate d orbitals Fe's Mössbauer splittings were mostly 1.6 to 3 times too large."}, "notes": ["The gradients are for atoms at rest. Vzz is the tensor's principal value of largest size. A coupling is the size of eQVzz/h, for the isotope's tabulated quadrupole moment Q (Stone, IAEA, INDC(NDS)-0833, 2021). A site's number counts its element's sites in the structure's order.", "The gradients are those of the magnetic state, whose order, uneven filling of the orbitals or slight distortion can give a site a gradient or an asymmetry that the structure's symmetry forbids. Where it makes a site's atoms differ, the largest is given. An NQR line leaves out the hyperfine field of that order, which would split it.", "The remaining notes are on the crystal's structure and ground state.", "r²SCAN can give a metal moments that are too large, or that the real one lacks, and can choose the wrong order."], "caution": "Some of these results are doubtful; see the notes after them.", "values": {"sites": {"V1": {"Vzz_1e21_V_per_m2": -1.23, "asymmetry": 0.6, "isotope": "51V", "quadrupole_coupling_size_MHz": 1.55, "highest_NQR_line_MHz": 0.32}, "V2": {"Vzz_1e21_V_per_m2": 0.23, "asymmetry": 0.89, "isotope": "51V", "quadrupole_coupling_size_MHz": 0.293, "highest_NQR_line_MHz": 0.057}, "Zn": {"Vzz_1e21_V_per_m2": -8.47, "asymmetry": 0.04, "isotope": "67Zn", "quadrupole_coupling_size_MHz": 25.0, "highest_NQR_line_MHz": 7.5}, "As": {"Vzz_1e21_V_per_m2": -11.1, "asymmetry": 0.15, "Vzz_axis": "along c", "isotope": "75As", "quadrupole_coupling_size_MHz": 83.8, "highest_NQR_line_MHz": 42.1}, "N": {"Vzz_1e21_V_per_m2": 0.27, "asymmetry": 0.33, "isotope": "14N", "quadrupole_coupling_size_MHz": 0.134, "highest_NQR_line_MHz": 0.111}}}, "structure": {"cell": {"a": 2.973, "c": 12.23}, "sites": [["V", "2g", 0, 0, 0.3471], ["V", "2h", "1/3", "2/3", 0.1737], ["Zn", "1a", 0, 0, 0], ["As", "1d", "1/3", "2/3", 0.5], ["N", "2i", "2/3", "1/3", 0.258]], "relaxed_in": "r²SCAN", "starting_structure": "a calculated one from the Open Quantum Materials Database"}, "ground_state": {"method": "r²SCAN", "program": "dft", "energy_above_hull_meV_per_atom": 141, "magnetic_order": "antiferromagnetic"}, "notes_on_the_results": {"notes": ["By Löwdin's projections, As's p orbital along the axis of Vzz holds 1.37 electrons, and the two across it 1.16 each on average. These counts move charge from anions to cations, so they compare only between sites with like neighbours, and to about 0.03 electron. In our tests such counts followed large changes of a gradient, but not always those of about 10%.", "At V1, V2, Zn and N, a coarser mesh of k-points may change the gradient by up to a quarter, or by 0.04 × 10²¹ V/m² where it is small.", "Where the asymmetry is near 1, Vzz's sign and axis say little.", "The remaining notes are on the crystal's structure and ground state.", "In its magnetic order, a distortion strains the crystal by up to 0.4%, which is averaged out in the structure that is given."]}, "run_times": {"this_property": ["r²SCAN single point with electric field gradients, 2 runs (16 atoms, spin-polarised): 1.8 min (480 k-points) and 3.5 min (1,296 k-points) on 16 vCPUs (Intel Xeon).", "r²SCAN single point (16 atoms, 648 k-points, spin-polarised): 1.7 min on 16 vCPUs (AMD EPYC).", "Together these used 1.9 vCPU-hours."]}}